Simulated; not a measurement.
{"series": "The ions of M(NMe2)3(SMe), in the gas", "what_changes": "the central atom, M", "about": "These values are gathered from the members' own records, and the series may have further members that aren't given here. A pair of members is compared in the methods that have both. The methods disagree on it if two put it in opposite orders, each by more than any stated margin, and it's otherwise too close to tell if one is within that margin. Signs are counted likewise. A percentage is null where the mean size is within the margin. Agreement between methods doesn't show that they're right.", "quantities": [{"quantity": "the vertical ionisation energy, in eV", "methods_and_checks": ["Single points in PySCF, in a triple-zeta basis with diffuse functions (quadruple zeta for CCSD(T)), on ωB97X-D3(BJ) structures, with a shared spin–orbit shift and, unless the value is vertical, zero-point energy. A member may never have been made. The check that follows covers only the members that are marked as within it. On 24 measured vertical ionisation energies of transition metals' compounds (d⁰ and d¹⁰ halides and oxides, metallocenes and two carbonyls), ωB97M-V is off by a mean of 0.22 eV (2.3%), which passes the limit of 5% that was set beforehand, as do its trends."], "members": [{"member": "Ti(NMe2)3(SMe)", "ωB97M-V": 7.76, "PBE0-D3(BJ)": 7.38, "r²SCAN-D4": 7.14, "B2GP-PLYP-D3(BJ)": 7.58}, {"member": "Zr(NMe2)3(SMe)", "ωB97M-V": 7.85, "PBE0-D3(BJ)": 7.38, "r²SCAN-D4": 7.1, "B2GP-PLYP-D3(BJ)": 7.81}, {"member": "Hf(NMe2)3(SMe)", "ωB97M-V": 7.89, "PBE0-D3(BJ)": 7.42, "r²SCAN-D4": 7.12, "B2GP-PLYP-D3(BJ)": 7.86}], "agreement": {"margin": 0.05, "all methods": {"on_each_member's_sign": {"agree": 3, "disagree": 0}, "on_each_pair's_order": {"agree": 0, "disagree": 0, "too_close_to_tell": 3}}, "PBE0-D3(BJ) against ωB97M-V": {"on_each_member's_sign": {"agree": 3, "disagree": 0}, "on_each_pair's_order": {"agree": 0, "disagree": 0, "too_close_to_tell": 3}, "mean_difference": -0.44, "mean_absolute_difference_as_percent_of_the_mean_size": 5.6, "mean_absolute_difference_in_changes_between_members_as_percent_of_their_mean_size": 69.2}, "r²SCAN-D4 against ωB97M-V": {"on_each_member's_sign": {"agree": 3, "disagree": 0}, "on_each_pair's_order": {"agree": 0, "disagree": 0, "too_close_to_tell": 3}, "mean_difference": -0.713, "mean_absolute_difference_as_percent_of_the_mean_size": 9.1, "mean_absolute_difference_in_changes_between_members_as_percent_of_their_mean_size": 115.4}, "B2GP-PLYP-D3(BJ) against ωB97M-V": {"on_each_member's_sign": {"agree": 3, "disagree": 0}, "on_each_pair's_order": {"agree": 2, "disagree": 0, "too_close_to_tell": 1}, "mean_difference": -0.0833, "mean_absolute_difference_as_percent_of_the_mean_size": 1.1, "mean_absolute_difference_in_changes_between_members_as_percent_of_their_mean_size": 115.4}}}, {"quantity": "the adiabatic ionisation energy, in eV", "methods_and_checks": ["Single points in PySCF, in a triple-zeta basis with diffuse functions (quadruple zeta for CCSD(T)), on ωB97X-D3(BJ) structures, with a shared spin–orbit shift and, unless the value is vertical, zero-point energy. A member may never have been made. Each ion has the lowest form that any start reached. Other isomers weren't searched for, and may lie lower. The check that follows covers only the members that are marked as within it. On 23 measured adiabatic ionisation energies of transition metals' compounds (small oxides, carbonyls, Cp compounds and three monofluorides), ωB97M-V is off by a mean of 0.22 eV (2.9%), which passes the limit of 5% that was set beforehand, as do its trends."], "members": [{"member": "Ti(NMe2)3(SMe)", "ωB97M-V": 7.17, "PBE0-D3(BJ)": 6.95, "r²SCAN-D4": 6.8, "B2GP-PLYP-D3(BJ)": 7.06}, {"member": "Zr(NMe2)3(SMe)", "ωB97M-V": 7.13, "PBE0-D3(BJ)": 6.93, "r²SCAN-D4": 6.79, "B2GP-PLYP-D3(BJ)": 7.08}, {"member": "Hf(NMe2)3(SMe)", "ωB97M-V": 7.25, "PBE0-D3(BJ)": 7.04, "r²SCAN-D4": 6.89, "B2GP-PLYP-D3(BJ)": 7.2}], "agreement": {"margin": 0.05, "all methods": {"on_each_member's_sign": {"agree": 3, "disagree": 0}, "on_each_pair's_order": {"agree": 2, "disagree": 0, "too_close_to_tell": 1}}, "PBE0-D3(BJ) against ωB97M-V": {"on_each_member's_sign": {"agree": 3, "disagree": 0}, "on_each_pair's_order": {"agree": 2, "disagree": 0, "too_close_to_tell": 1}, "mean_difference": -0.21, "mean_absolute_difference_as_percent_of_the_mean_size": 2.9, "mean_absolute_difference_in_changes_between_members_as_percent_of_their_mean_size": 16.7}, "r²SCAN-D4 against ωB97M-V": {"on_each_member's_sign": {"agree": 3, "disagree": 0}, "on_each_pair's_order": {"agree": 2, "disagree": 0, "too_close_to_tell": 1}, "mean_difference": -0.357, "mean_absolute_difference_as_percent_of_the_mean_size": 5.0, "mean_absolute_difference_in_changes_between_members_as_percent_of_their_mean_size": 25.0}, "B2GP-PLYP-D3(BJ) against ωB97M-V": {"on_each_member's_sign": {"agree": 3, "disagree": 0}, "on_each_pair's_order": {"agree": 2, "disagree": 0, "too_close_to_tell": 1}, "mean_difference": -0.07, "mean_absolute_difference_as_percent_of_the_mean_size": 1.0, "mean_absolute_difference_in_changes_between_members_as_percent_of_their_mean_size": 50.0}}}, {"quantity": "the adiabatic electron affinity, in eV", "methods_and_checks": ["Single points in PySCF, in a triple-zeta basis with diffuse functions (quadruple zeta for CCSD(T)), on ωB97X-D3(BJ) structures, with a shared spin–orbit shift and, unless the value is vertical, zero-point energy. A member may never have been made. Each ion has the lowest form that any start reached. Other isomers weren't searched for, and may lie lower. The check that follows covers only the members that are marked as within it. On 36 measured adiabatic electron affinities of transition metals' compounds (mostly oxides and carbonyls, with only two halides), ωB97M-V is off by a mean of 0.20 eV (9.8%), which passes the limit of 12% that was set beforehand, as do its trends."], "members": [{"member": "Ti(NMe2)3(SMe)", "ωB97M-V": 0.91, "PBE0-D3(BJ)": 0.73, "r²SCAN-D4": 0.49, "B2GP-PLYP-D3(BJ)": 0.44}, {"member": "Zr(NMe2)3(SMe)", "ωB97M-V": 0.03, "PBE0-D3(BJ)": 0.03, "r²SCAN-D4": 0.03, "B2GP-PLYP-D3(BJ)": -0.15}, {"member": "Hf(NMe2)3(SMe)", "note": "In ωB97M-V the anion lies above the neutral and a free electron, so it's at best metastable.", "ωB97M-V": -0.39, "PBE0-D3(BJ)": -0.31, "r²SCAN-D4": -0.25, "B2GP-PLYP-D3(BJ)": -0.43}], "agreement": {"margin": 0.05, "all methods": {"on_each_member's_sign": {"agree": 2, "disagree": 0, "too_close_to_tell": 1}, "on_each_pair's_order": {"agree": 3, "disagree": 0}}, "PBE0-D3(BJ) against ωB97M-V": {"on_each_member's_sign": {"agree": 2, "disagree": 0, "too_close_to_tell": 1}, "on_each_pair's_order": {"agree": 3, "disagree": 0}, "mean_difference": -0.0333, "mean_absolute_difference_as_percent_of_the_mean_size": 19.5, "mean_absolute_difference_in_changes_between_members_as_percent_of_their_mean_size": 20.0}, "r²SCAN-D4 against ωB97M-V": {"on_each_member's_sign": {"agree": 2, "disagree": 0, "too_close_to_tell": 1}, "on_each_pair's_order": {"agree": 3, "disagree": 0}, "mean_difference": -0.0933, "mean_absolute_difference_as_percent_of_the_mean_size": 42.1, "mean_absolute_difference_in_changes_between_members_as_percent_of_their_mean_size": 43.1}, "B2GP-PLYP-D3(BJ) against ωB97M-V": {"on_each_member's_sign": {"agree": 2, "disagree": 0, "too_close_to_tell": 1}, "on_each_pair's_order": {"agree": 3, "disagree": 0}, "mean_difference": -0.23, "mean_absolute_difference_as_percent_of_the_mean_size": 51.9, "mean_absolute_difference_in_changes_between_members_as_percent_of_their_mean_size": 33.1}}}, {"quantity": "the peak of the total cross section for ionisation by electrons, in Å²", "methods_and_checks": ["The binary-encounter-Bethe (BEB) model, on PySCF's Hartree–Fock orbitals with its threshold moved to DFT's ionisation energy, or on G₀W₀'s levels from ωB97X-D3(BJ). Both have core potentials beyond Ne. On 1 measured peak cross section of a transition metal's compound, BEB on Hartree–Fock's levels is off by 0.30 Å² (2.0%), but that is too few to judge."], "members": [{"member": "Ti(NMe2)3(SMe)", "BEB on Hartree–Fock's levels": 33.1, "BEB on G₀W₀'s levels": 38.5}, {"member": "Zr(NMe2)3(SMe)", "BEB on Hartree–Fock's levels": 33.9, "BEB on G₀W₀'s levels": 39.4}, {"member": "Hf(NMe2)3(SMe)", "BEB on Hartree–Fock's levels": 33.8, "BEB on G₀W₀'s levels": 39.0}], "agreement": {"BEB on G₀W₀'s levels against BEB on Hartree–Fock's levels": {"on_each_member's_sign": {"agree": 3, "disagree": 0}, "on_each_pair's_order": {"agree": 3, "disagree": 0}, "mean_difference": 5.37, "mean_absolute_difference_as_percent_of_the_mean_size": 16.0, "mean_absolute_difference_in_changes_between_members_as_percent_of_their_mean_size": 37.5}}}, {"quantity": "the mean static electronic polarisability, in Å³", "methods_and_checks": ["ωB97M-V without its VV10 term, in PySCF, with all electrons in x2c-TZVPPall and diffuse functions. The polarisability is the electronic part alone, from the dipole in small static fields. The check that follows covers only the members that are marked as within it. On 16 measured polarisabilities (of hydrides, halides, three metallocenes and OsO4), ωB97M-V is off by a mean of 0.31 Å³ (3.6%), which passes the limit of 6% that was set beforehand, as do its trends."], "members": [{"member": "Ti(NMe2)3(SMe)", "ωB97M-V": 27.3}, {"member": "Zr(NMe2)3(SMe)", "ωB97M-V": 27.6}, {"member": "Hf(NMe2)3(SMe)", "ωB97M-V": 27.1}]}]}